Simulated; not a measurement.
{"conductor": "Co (hcp)", "space_group": "P6_3/mmc (194)", "shape": "a free-standing (10-10) film with both faces ending in Co that, as cut, lies 0.71 Å above the next layer", "atoms_in_the_bare_cut's_repeat": "Co4", "nominal_thickness_nm_at_PBEsol's_lattice": 0.43, "series": ["The (10-10) films of Co (hcp) with both faces ending in Co that, as cut, lies 0.71 Å above the next layer"], "about": "The ballistic conductance counts the channels that are open along the current, with the atoms at rest. It's the most that this perfect periodic structure could pass, with ideal contacts, and isn't a resistivity: a real line conducts far less once it's longer than a mean free path, and roughness can scatter its surface's states most.", "method": "Plane-wave PAW DFT in VASP, in PBEsol, r²SCAN and RPBE, at 450 eV, with the datasets Co, about 15 Å of vacuum and no dipole correction. The structure is PBEsol's, and in r²SCAN and RPBE it's scaled evenly to that method's own bulk volume, without being relaxed again. The self-consistent run, which gives the work function, has a Gaussian smearing of 0.06 eV, and k-points that span 60 Å or more. In its fixed potential we took the bands and their slopes at 1988 k-points in PBEsol, on a mesh that is 3 times as fine near the Fermi level. Our own script then continued each level linearly across its cell of that mesh, found the chemical potential at 300 K, and averaged the number of open channels over the electrons' energies. The bulk's values are calculated likewise, along the same direction. The nominal thickness is that of a layer that holds the conductor's atoms at the bulk's mean volume for an atom. The excess energy is at 0 K, over as much of the bulk crystal as its atoms make. 1 fΩ m² is 10⁻¹⁵ Ω m², and one quantum is 77.5 µS.", "structure_found_by": "It's a flat cut through the crystal. It keeps PBEsol's bulk lattice along its plane, in the shortest repeat. PBEsol relaxed all its atoms, both as cut and from a shaken start with no symmetry. The shaken one ended no lower, to within 4 meV, so PBEsol then relaxed the other. Longer repeats and other packings weren't searched, so it needn't be the lowest form, and a real film might reconstruct or break up. PBEsol's relaxation has 0.1 eV of smearing, and k-points that span 40 Å or more. With those it also tried a start with parallel moments and one with mixed signs. As in the bulk, it was relaxed with moments, and the lowest state was kept. The other methods start from its moments. Each method's final run also started from larger moments, whose state is taken, with no further relaxation, if it's over 3 meV lower. Another magnetic order may be lower still.", "tests": "Our sums gave free electrons' exact conductance within 1% in one, two and three dimensions, but they can miscount at a node or a small gap, usually upwards, unless the mesh there is very fine. Several metals' bulk conductances are within about 1% of those that a second code, our DFT code, gave by another method, and CoSi's and CuAl2's within 3%. A finer mesh moved most tested bulks' by at most about 1%. In seven films, of Cu, Ru, Mo, NiAl, MoP, CoSi and NbAs, a cutoff of 600 eV, 5 Å more vacuum, denser k-points or a finer mesh for the bands moved r²SCAN's conductance by at most 1.1%, its excess energy by 0.4% and its work function by 0.03 eV (0.7%). ", "lab_check": "The conductance hasn't been checked against measurements. The work functions missed our check, on 24 clean faces of ten elements, in films of 1.5 nm or more, against Derry, Kern and Worth's recommended values (as arXiv:1902.07811 quotes them). On average r²SCAN's were 0.28 eV (5.9%) off, PBEsol's 0.20 eV (4.2%) and RPBE's 0.41 eV (8.7%), mostly too low, where our mark was 5%. Their changes between faces were 38 to 43% off, against a mark of 35%, though about 89% had the right sign.", "results": {"PBEsol": {"ballistic_conductance_along": {"[1-210]": {"in_quanta_of_2e2_over_h_per_nm_of_width": 8.27, "per_area_of_the_cross_section_per_fOhm_m2": 1.51, "the_bulk's_per_fOhm_m2": 1.12, "over_the_bulk's": 1.35, "quanta_with_the_chemical_potential_shifted_by_eV": {"-0.2": 8.17, "-0.1": 7.89, "+0.1": 8.45, "+0.2": 8.2}, "percent_in_the_up_spin": 39, "conductivity_over_the_bulk's_if_all_states_had_one_lifetime": 1.35}, "[0001]": {"in_quanta_of_2e2_over_h_per_nm_of_width": 7.01, "per_area_of_the_cross_section_per_fOhm_m2": 1.28, "the_bulk's_per_fOhm_m2": 1.39, "over_the_bulk's": 0.922, "quanta_with_the_chemical_potential_shifted_by_eV": {"-0.2": 6.06, "-0.1": 6.11, "+0.1": 7.78, "+0.2": 8.04}, "percent_in_the_up_spin": 32, "conductivity_over_the_bulk's_if_all_states_had_one_lifetime": 0.857}}, "density_of_states_at_the_chemical_potential_per_eV_and_atom_of_the_conductor": 1.15, "the_bulk's_density_of_states": 0.832, "work_function_eV": 4.86, "excess_energy_eV_per_atom": 0.812, "excess_energy_per_nominal_surface_J_m2": 2.68, "moments_in_the_atoms'_spheres_muB": {"least": 1.67, "most": 1.78, "sum": 6.9}}, "r²SCAN": {"lengths_scaled_by": 1.0093, "ballistic_conductance_along": {"[1-210]": {"in_quanta_of_2e2_over_h_per_nm_of_width": 8.46, "per_area_of_the_cross_section_per_fOhm_m2": 1.53, "the_bulk's_per_fOhm_m2": 1.06, "over_the_bulk's": 1.44, "quanta_with_the_chemical_potential_shifted_by_eV": {"-0.2": 7.54, "-0.1": 7.87, "+0.1": 8.91, "+0.2": 9.34}, "percent_in_the_up_spin": 41, "conductivity_over_the_bulk's_if_all_states_had_one_lifetime": 1.45}, "[0001]": {"in_quanta_of_2e2_over_h_per_nm_of_width": 5.68, "per_area_of_the_cross_section_per_fOhm_m2": 1.03, "the_bulk's_per_fOhm_m2": 1.37, "over_the_bulk's": 0.751, "quanta_with_the_chemical_potential_shifted_by_eV": {"-0.2": 4.88, "-0.1": 5.09, "+0.1": 6.34, "+0.2": 6.66}, "percent_in_the_up_spin": 45, "conductivity_over_the_bulk's_if_all_states_had_one_lifetime": 0.815}}, "density_of_states_at_the_chemical_potential_per_eV_and_atom_of_the_conductor": 0.864, "the_bulk's_density_of_states": 0.786, "work_function_eV": 4.7, "excess_energy_eV_per_atom": 0.717, "excess_energy_per_nominal_surface_J_m2": 2.32, "moments_in_the_atoms'_spheres_muB": {"least": 1.86, "most": 1.99, "sum": 7.7}}, "RPBE": {"lengths_scaled_by": 1.0247, "ballistic_conductance_along": {"[1-210]": {"in_quanta_of_2e2_over_h_per_nm_of_width": 8.08, "per_area_of_the_cross_section_per_fOhm_m2": 1.44, "the_bulk's_per_fOhm_m2": 1.07, "over_the_bulk's": 1.35, "quanta_with_the_chemical_potential_shifted_by_eV": {"-0.2": 8.01, "-0.1": 7.69, "+0.1": 8.4, "+0.2": 8.16}, "percent_in_the_up_spin": 40, "conductivity_over_the_bulk's_if_all_states_had_one_lifetime": 1.36}, "[0001]": {"in_quanta_of_2e2_over_h_per_nm_of_width": 6.67, "per_area_of_the_cross_section_per_fOhm_m2": 1.19, "the_bulk's_per_fOhm_m2": 1.34, "over_the_bulk's": 0.889, "quanta_with_the_chemical_potential_shifted_by_eV": {"-0.2": 5.74, "-0.1": 5.73, "+0.1": 7.56, "+0.2": 7.82}, "percent_in_the_up_spin": 34, "conductivity_over_the_bulk's_if_all_states_had_one_lifetime": 0.858}}, "density_of_states_at_the_chemical_potential_per_eV_and_atom_of_the_conductor": 1.2, "the_bulk's_density_of_states": 0.903, "work_function_eV": 4.53, "excess_energy_eV_per_atom": 0.636, "excess_energy_per_nominal_surface_J_m2": 1.99, "moments_in_the_atoms'_spheres_muB": {"least": 1.74, "most": 1.85, "sum": 7.18}}}, "agreement_on_the_conductance_per_area": {"[1-210]": {"range_across_methods_as_percent_of_their_mean": 6, "it_is": "above the bulk's in every method"}, "[0001]": {"range_across_methods_as_percent_of_their_mean": 22, "it_is": "below the bulk's in every method"}}, "inside_the_film": {"about": "In PBEsol. The shares of the conductance along [1-210] weigh each state by its projections on the atoms' spheres, which favour d orbitals.", "layers": 4, "spacings_of_the_top_layers_in_the_bulk_and_here_A": [[0.708, 0.576], [1.417, 1.463], [0.708, 0.576]], "percent_of_the_conductance_by_layer_from_the_top": [["Co", 28.3], ["Co", 21.7], ["Co", 21.7], ["Co", 28.3]]}, "structure_in_PBEsol": {"repeat_A": [[2.454, 0.0, 0.0], [0.0, 3.9624, 0.0]], "currents'_directions": {"[1-210]": [1.0, 0.0, 0.0], "[0001]": [0.0, 1.0, 0.0]}, "atoms_A": [["Co", 0.0, 4.953, 7.592], ["Co", 1.227, 2.972, 8.168], ["Co", 1.227, 4.953, 9.632], ["Co", 0.0, 2.972, 10.208]], "their_moments_muB": [1.78, 1.66, 1.66, 1.78]}, "run_times": ["PBEsol relaxation of a bulk crystal, in VASP, 2 runs (2 atoms): 19 to 57 s each on 16 vCPUs (AMD EPYC).", "PBEsol bands of a bulk crystal, in VASP (2 atoms): 169 s on 16 vCPUs (AMD EPYC).", "r²SCAN relaxation of a bulk crystal, in VASP, 2 runs (2 atoms): 47 to 175 s each on 16 vCPUs (AMD EPYC).", "r²SCAN bands of a bulk crystal, in VASP (2 atoms): 511 s on 16 vCPUs (AMD EPYC).", "RPBE relaxation of a bulk crystal, in VASP, 2 runs (2 atoms): 31 to 58 s each on 16 vCPUs (AMD EPYC).", "RPBE bands of a bulk crystal, in VASP (2 atoms): 154 s on 16 vCPUs (AMD EPYC).", "PBEsol relaxation of a film, in VASP, 3 runs (4 atoms): 125 to 220 s each on 16 vCPUs (AMD EPYC).", "PBEsol single point of a film, in VASP, 3 runs (4 atoms): 55 to 141 s each on 16 vCPUs (AMD EPYC).", "PBEsol bands of a film, in VASP (4 atoms): 1,276 s on 16 vCPUs (AMD EPYC).", "PBEsol single point of a bulk crystal, in VASP (2 atoms): 218 s on 16 vCPUs (Intel Xeon).", "r²SCAN bands of a film, in VASP (4 atoms): 3,253 s on 16 vCPUs (Intel Xeon).", "r²SCAN single point of a film, in VASP (4 atoms): 405 s on 16 vCPUs (AMD EPYC).", "r²SCAN single point of a bulk crystal, in VASP (2 atoms): 397 s on 16 vCPUs (AMD EPYC).", "RPBE bands of a film, in VASP (4 atoms): 1,833 s on 16 vCPUs (AMD EPYC).", "RPBE single point of a film, in VASP (4 atoms): 183 s on 16 vCPUs (AMD EPYC).", "RPBE single point of a bulk crystal, in VASP (2 atoms): 263 s on 16 vCPUs (Intel Xeon)."]}